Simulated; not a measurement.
{"formula": "MnCr2Te6", "space_group": "C2/m", "property": "magnetic moments under pressure", "method": {"name": "r²SCAN+rVV10, from cells of slightly less and more volume with the shape and atoms relaxed, at 0 K", "program": "dft", "known_error": "In our tests of r²SCAN on three strongly magnetic metals, the net moment's fall with pressure was within 12% of the measured one in two of them, but three times too small in YFe₂, and in 29 crystals whose d ln m/d ln V was 1 or more, another meta-GGA found no magnetic order in half, and typically differed by a factor of two in the rest."}, "notes": ["Its molecules, chains or layers are only weakly bound to one another, so the modulus, and any slope per GPa, is rough.", "The values leave out spin–orbit coupling.", "The remaining notes are on the crystal's structure and ground state.", "r²SCAN+rVV10 can give a metal moments that are too large, or that the real one lacks, and can choose the wrong order."], "caution": "The crystal's structure or ground state is in some doubt; see the notes after the results.", "values": {"log_moment_slope_with_log_volume": 0.45, "hydrostatic_bulk_modulus_GPa": 34.5}, "structure": {"cell": {"a": 13.903, "b": 3.866, "c": 9.017, "beta": 103.19}, "sites": [["Mn", "2a", 0, 0, 0], ["Cr", "4i", 0.3338, 0, 0.6662], ["Te", "4i", 0.0282, 0, 0.3074], ["Te", "4i", 0.3053, 0, 0.3607], ["Te", "4i", 0.3624, 0, 0.9723]], "relaxed_in": "r²SCAN+rVV10", "starting_structure": "a calculated one from the Alexandria database"}, "ground_state": {"method": "r²SCAN+rVV10", "program": "dft", "energy_above_hull_meV_per_atom": 7, "magnetic_order": "ferromagnetic", "kind_of_order_is_decided_in_this_method": false}, "notes_on_the_results": {"notes": ["With 2% less and more volume (steps of 0.02 in ln V), and the shape and atoms relaxed, in the same magnetic order, the pressure changes by +0.74 and −0.64 GPa, which is a bulk modulus of 34.5 GPa. Each 1% of volume changes a by 0.48%, b by 0.20% and c by 0.40%, and the angles too.", "The integral of the spin density's size, which is 1.35 μB per atom, changes by −0.90% when squeezed and by +0.89% when stretched, so d ln m/d ln V is 0.45. The net moment changes by −0.015 and +0.012 μB per formula unit.", "The remaining notes are on the crystal's structure and ground state.", "The magnetic order is undecided, since the lowest states are too close to rank with confidence."]}, "run_times": {"this_property": ["r²SCAN+rVV10 relaxation in a fixed cell, 9 runs (9 atoms, 432 k-points, spin-polarised): from 32 s (2 steps) to 57 s (4 steps) on 16 vCPUs, summing to 6.3 min."]}}